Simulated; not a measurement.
{"material": "Ca(111) on Al-ended Ti₂AlN(0001) (211 MAX structure)", "family": "metal films on conducting carbides and nitrides", "design": {"metal": "Ca(111)", "substrate": "Ti2AlN(0001):Al"}, "interface": "Ca(111) on Al-ended Ti₂AlN(0001) (211 MAX structure)", "metal_structure": "fcc", "model": "A clean film on a clean face, at 0 K. It is strained to a common cell with at least six of its atoms to a layer, and never to a smaller one or a multiple of that, even where the two lattices match, so it usually meets the face at many different sites. The work of adhesion is the work to part them, or twice the metal's surface energy if that is less. The contact angle follows from it by the Young–Dupré equation.", "method": "r²SCAN+rVV10 with PAW at 450 eV, in the DFT code. The learned potential PET-MAD searched for the face's reconstruction and the film's placing, and DFT relaxed the lowest that it found, with the ceramic's lower half held and the film's outer layers rigid. There is no dipole correction. Each material's crystal and surface energy, and an insulator's band edges, were calculated once beforehand, and aren't among this design's timed runs.", "check_against_measurements": {"summary": "The work of adhesion was compared with published wetting, mostly read at second hand (Samsonov 1980, Xiao 1996, Nicholas 1998, Frage 2002, and others). Nearly all is of liquid drops, whose works were divided by 0.78, the median ratio of the liquids' measured tensions to the calculated surface energies. Only six pairs on these crystals were scored, too few for a verdict. Changes between Ag, Cu, Co and Ni on TiN were 0.89 J/m² off, against 1.68 for predicting none. The one change of substrate was 2.7 J/m² off, against a single doubtful angle for Co on ZrN, so the least change is supported only for a change of metal. On TiN and TiC, Ag, Cu, Co and Sn came out 0.5 to 1.2 J/m² too high. Pairs that reacted in the laboratory or were disputed were left out, though some are allowed here, such as Co on TiC. The angle was not scored, and the height is unchecked. Those six are all on the rock salt structure. Two that were found later, Cu on Mo₂C and Ag on Ti₂SnC, were missed by 0.1 and 0.2 J/m². The second was calculated to wet fully, so its value is just twice silver's surface energy. The other structures are unchecked, as are films of Sb, Bi and compounds.", "properties": {"work of adhesion": {"bar": "missed, with an error in a change of 1.30 J/m² where at most 0.45 was allowed, on 4 independent changes where 8 were needed", "least_change_taken_as_resolved": "1.5 J/m²"}}}, "warnings": ["This face's ending names its highest atoms, or an ionic crystal's highest cation, which needn't make up its whole outer plane."], "work_of_adhesion_J_per_m2": 1.12, "work_to_part_J_per_m2": 1.79, "work_to_part_before_sides_relax_J_per_m2": 1.96, "work_to_part_by_PET_MAD_J_per_m2": 1.55, "given_back_as_sides_relax_J_per_m2": {"film": 0.02, "ceramic": 0.15}, "contact_angle_degrees": 0, "metal_surface_energy_J_per_m2": 0.56, "ceramic_surface_energy_mean_of_both_faces_J_per_m2": 2.55, "first_layer_above_highest_ceramic_atom_angstrom": 2.56, "first_layer_to_nearest_ceramic_atom": {"Ca–Al": {"least_angstrom": 2.99, "mean_angstrom": 3.09, "film_atoms": 7, "film_atoms_near_the_least": 7, "near_means_within_angstrom": 0.35}, "Ca–Ti": {"least_angstrom": 4.94, "mean_angstrom": 5.05, "film_atoms": 7, "film_atoms_near_the_least": 7, "near_means_within_angstrom": 0.35}, "Ca–N": {"least_angstrom": 6.09, "mean_angstrom": 6.2, "film_atoms": 7, "film_atoms_near_the_least": 7, "near_means_within_angstrom": 0.35}}, "in_the_top_angstrom_of_a_cell_of_the_bare_face": "1 Al", "area_angstrom2": 91.7, "film_principal_strains": [-0.0085, -0.0085], "angle_as_laid_between_film_shortest_in_plane_bond_and_face_shortest_repeat_degrees": 10.9, "k_mesh": [3, 3, 1], "crystals": ["Ti₂AlN is indexed in P63/mmc, with a = 2.971 Å, c = 13.601 Å, as DFT relaxed it. It started from the Materials Project's entry mp-4978, which PET-MAD relaxed first."], "structure_relaxed_by_PET_MAD": {"cell_angstrom": [[-8.913, 5.146, 0.0], [-8.913, -5.146, 0.0], [0.0, 0.0, 34.755]], "elements": ["Al", "Al", "Al", "Al", "Al", "Al", "Al", "Al", "Al", "Al", "Al", "Al", "Ti", "Ti", "Ti", "Ti", "Ti", "Ti", "Ti", "Ti", "Ti", "Ti", "Ti", "Ti", "N", "N", "N", "N", "N", "N", "N", "N", "N", "N", "N", "N", "Ti", "Ti", "Ti", "Ti", "Ti", "Ti", "Ti", "Ti", "Ti", "Ti", "Ti", "Ti", "Al", "Al", "Al", "Al", "Al", "Al", "Al", "Al", "Al", "Al", "Al", "Al", "Ti", "Ti", "Ti", "Ti", "Ti", "Ti", "Ti", "Ti", "Ti", "Ti", "Ti", "Ti", "N", "N", "N", "N", "N", "N", "N", "N", "N", "N", "N", "N", "Ti", "Ti", "Ti", "Ti", "Ti", "Ti", "Ti", "Ti", "Ti", "Ti", "Ti", "Ti", "Ca", "Ca", "Ca", "Ca", "Ca", "Ca", "Ca", "Ca", "Ca", "Ca", "Ca", "Ca", "Ca", "Ca", "Ca", "Ca", "Ca", "Ca", "Ca", "Ca", "Ca", "Ca", "Ca", "Ca", "Ca", "Ca", "Ca", "Ca"], "positions_angstrom": [[-14.806, -1.606, 16.93], [-11.809, -1.776, 16.971], [-10.46, 0.789, 16.925], [-10.278, -4.295, 16.889], [-8.843, -1.812, 16.725], [-7.506, 0.69, 16.844], [-7.324, -4.226, 16.703], [-5.995, -1.708, 16.618], [-4.616, 0.837, 16.926], [-13.41, 1.02, 16.824], [-3.083, -1.587, 16.89], [-8.8, 3.428, 16.943], [-13.358, -0.846, 14.656], [-10.401, -0.864, 14.622], [-8.925, 1.709, 14.628], [-8.902, -3.442, 14.564], [-7.439, -0.862, 14.535], [-5.96, 1.715, 14.645], [-5.933, -3.424, 14.53], [-4.46, -0.844, 14.579], [-2.969, 1.705, 14.668], [-11.883, 1.735, 14.617], [-1.473, -0.859, 14.632], [-7.415, 4.283, 14.606], [-14.847, -0.008, 13.423], [-11.884, 0.004, 13.454], [-10.397, 2.576, 13.448], [-10.404, -2.576, 13.443], [-8.926, 0.003, 13.421], [-7.431, 2.568, 13.45], [-7.429, -2.575, 13.376], [-5.944, 0.009, 13.413], [-13.369, -2.572, 13.479], [-4.449, -2.564, 13.403], [-2.963, 0.006, 13.448], [-8.909, -5.154, 13.427], [-5.933, 3.42, 12.285], [-11.892, -1.721, 12.292], [-10.404, 0.857, 12.278], [-1.495, 0.854, 12.275], [-8.931, -1.716, 12.249], [-7.431, 0.868, 12.264], [-7.428, -4.304, 12.245], [-5.936, -1.709, 12.235], [-4.452, 0.872, 12.282], [-13.357, 0.845, 12.262], [-2.961, -1.711, 12.27], [-8.914, 3.424, 12.279], [-13.369, -0.858, 10.035], [-10.398, -0.858, 10.035], [-8.913, 1.715, 10.035], [-8.913, -3.431, 10.035], [-7.427, -0.858, 10.035], [-5.942, 1.715, 10.035], [-5.942, -3.431, 10.035], [-4.456, -0.858, 10.035], [-2.971, 1.715, 10.035], [-11.884, 1.715, 10.035], [-1.485, -0.858, 10.035], [-7.427, 4.288, 10.035], [-14.857, -1.714, 7.791], [-11.886, -1.714, 7.791], [-10.4, 0.859, 7.791], [-10.4, -4.287, 7.791], [-8.915, -1.714, 7.791], [-7.429, 0.859, 7.791], [-7.429, -4.287, 7.791], [-5.944, -1.714, 7.791], [-4.458, 0.859, 7.791], [-13.371, 0.859, 7.791], [-2.973, -1.714, 7.791], [-8.915, 3.432, 7.791], [-14.857, 0.002, 6.629], [-11.886, 0.002, 6.629], [-10.4, 2.575, 6.629], [-10.4, -2.571, 6.629], [-8.915, 0.002, 6.629], [-7.43, 2.575, 6.629], [-7.43, -2.571, 6.629], [-5.944, 0.002, 6.629], [-13.371, -2.571, 6.629], [-4.459, -2.571, 6.629], [-2.973, 0.002, 6.629], [-8.915, -5.144, 6.629], [-13.371, -0.856, 5.5], [-10.4, -0.856, 5.5], [-8.915, 1.717, 5.5], [-8.915, -3.429, 5.5], [-7.429, -0.856, 5.5], [-5.944, 1.717, 5.5], [-5.944, -3.429, 5.5], [-4.458, -0.856, 5.5], [-11.886, -3.429, 5.5], [-11.886, 1.717, 5.5], [-1.487, -0.856, 5.5], [-16.342, -0.856, 5.5], [-17.044, 0.385, 19.562], [-13.12, -0.349, 19.575], [-18.311, 4.198, 19.569], [-14.326, 3.398, 19.519], [-19.486, -2.494, 19.558], [-24.594, 1.964, 19.567], [-20.8, 1.199, 19.586], [-18.681, 1.919, 22.822], [-14.862, 1.195, 22.782], [-11.044, 0.453, 22.832], [-16.132, 4.849, 22.789], [-21.228, -1.017, 22.819], [-17.402, -1.756, 22.834], [-22.499, 2.654, 22.839], [-20.374, 3.386, 26.052], [-16.554, 2.651, 26.052], [-12.735, 1.916, 26.052], [-8.915, 1.18, 26.052], [-22.921, 0.445, 26.052], [-19.101, -0.29, 26.052], [-15.281, -1.025, 26.052], [-16.979, 0.445, 29.255], [-13.159, -0.29, 29.255], [-18.252, 4.121, 29.255], [-14.432, 3.386, 29.255], [-19.525, -2.495, 29.255], [-24.618, 1.916, 29.255], [-20.799, 1.18, 29.255]]}, "structure_relaxed_by_DFT": {"cell_angstrom": [[-8.913, 5.146, 0.0], [-8.913, -5.146, 0.0], [0.0, 0.0, 34.755]], "elements": ["Al", "Al", "Al", "Al", "Al", "Al", "Al", "Al", "Al", "Al", "Al", "Al", "Ti", "Ti", "Ti", "Ti", "Ti", "Ti", "Ti", "Ti", "Ti", "Ti", "Ti", "Ti", "N", "N", "N", "N", "N", "N", "N", "N", "N", "N", "N", "N", "Ti", "Ti", "Ti", "Ti", "Ti", "Ti", "Ti", "Ti", "Ti", "Ti", "Ti", "Ti", "Al", "Al", "Al", "Al", "Al", "Al", "Al", "Al", "Al", "Al", "Al", "Al", "Ti", "Ti", "Ti", "Ti", "Ti", "Ti", "Ti", "Ti", "Ti", "Ti", "Ti", "Ti", "N", "N", "N", "N", "N", "N", "N", "N", "N", "N", "N", "N", "Ti", "Ti", "Ti", "Ti", "Ti", "Ti", "Ti", "Ti", "Ti", "Ti", "Ti", "Ti", "Ca", "Ca", "Ca", "Ca", "Ca", "Ca", "Ca", "Ca", "Ca", "Ca", "Ca", "Ca", "Ca", "Ca", "Ca", "Ca", "Ca", "Ca", "Ca", "Ca", "Ca", "Ca", "Ca", "Ca", "Ca", "Ca", "Ca", "Ca"], "positions_angstrom": [[-14.786, -1.537, 16.966], [-11.788, -1.824, 17.0], [-10.501, 0.732, 16.955], [-10.213, -4.292, 16.904], [-8.844, -1.834, 16.69], [-7.553, 0.624, 16.852], [-7.335, -4.204, 16.67], [-6.045, -1.725, 16.608], [-4.689, 0.836, 16.965], [-13.46, 1.067, 16.827], [-3.142, -1.523, 16.932], [-8.741, 3.421, 16.968], [-13.362, -0.842, 14.66], [-10.401, -0.864, 14.616], [-8.928, 1.707, 14.631], [-8.911, -3.435, 14.523], [-7.44, -0.866, 14.493], [-5.969, 1.722, 14.655], [-5.949, -3.424, 14.488], [-4.474, -0.85, 14.572], [-2.976, 1.698, 14.678], [-11.892, 1.734, 14.621], [-1.481, -0.863, 14.642], [-7.424, 4.292, 14.595], [-14.847, -0.015, 13.42], [-11.887, 0.005, 13.463], [-10.401, 2.576, 13.466], [-10.419, -2.578, 13.44], [-8.936, 0.007, 13.418], [-7.439, 2.57, 13.459], [-7.437, -2.577, 13.358], [-5.947, 0.02, 13.416], [-13.374, -2.572, 13.492], [-4.447, -2.562, 13.405], [-2.968, 0.003, 13.461], [-8.918, -5.162, 13.426], [-5.939, 3.419, 12.285], [-11.898, -1.717, 12.293], [-10.411, 0.865, 12.279], [-1.501, 0.853, 12.272], [-8.938, -1.711, 12.234], [-7.435, 0.874, 12.261], [-7.432, -4.307, 12.23], [-5.935, -1.704, 12.221], [-4.453, 0.873, 12.284], [-13.359, 0.849, 12.258], [-2.961, -1.708, 12.273], [-8.92, 3.422, 12.28], [-13.369, -0.858, 10.035], [-10.398, -0.858, 10.035], [-8.913, 1.715, 10.035], [-8.913, -3.431, 10.035], [-7.427, -0.858, 10.035], [-5.942, 1.715, 10.035], [-5.942, -3.431, 10.035], [-4.456, -0.858, 10.035], [-2.971, 1.715, 10.035], [-11.884, 1.715, 10.035], [-1.485, -0.858, 10.035], [-7.427, 4.288, 10.035], [-14.857, -1.714, 7.791], [-11.886, -1.714, 7.791], [-10.4, 0.859, 7.791], [-10.4, -4.287, 7.791], [-8.915, -1.714, 7.791], [-7.429, 0.859, 7.791], [-7.429, -4.287, 7.791], [-5.944, -1.714, 7.791], [-4.458, 0.859, 7.791], [-13.371, 0.859, 7.791], [-2.973, -1.714, 7.791], [-8.915, 3.432, 7.791], [-14.857, 0.002, 6.629], [-11.886, 0.002, 6.629], [-10.4, 2.575, 6.629], [-10.4, -2.571, 6.629], [-8.915, 0.002, 6.629], [-7.43, 2.575, 6.629], [-7.43, -2.571, 6.629], [-5.944, 0.002, 6.629], [-13.371, -2.571, 6.629], [-4.459, -2.571, 6.629], [-2.973, 0.002, 6.629], [-8.915, -5.144, 6.629], [-13.371, -0.856, 5.5], [-10.4, -0.856, 5.5], [-8.915, 1.717, 5.5], [-8.915, -3.429, 5.5], [-7.429, -0.856, 5.5], [-5.944, 1.717, 5.5], [-5.944, -3.429, 5.5], [-4.458, -0.856, 5.5], [-11.886, -3.429, 5.5], [-11.886, 1.717, 5.5], [-1.487, -0.856, 5.5], [-16.342, -0.856, 5.5], [-16.942, 0.339, 19.557], [-13.03, -0.31, 19.575], [-18.302, 4.139, 19.553], [-14.324, 3.466, 19.534], [-19.47, -2.492, 19.55], [-24.597, 1.972, 19.552], [-20.776, 1.154, 19.588], [-18.668, 1.912, 22.819], [-14.85, 1.186, 22.8], [-11.026, 0.445, 22.842], [-16.124, 4.849, 22.798], [-21.216, -1.031, 22.839], [-17.406, -1.762, 22.841], [-22.499, 2.651, 22.831], [-20.376, 3.386, 26.025], [-16.556, 2.651, 26.025], [-12.737, 1.916, 26.025], [-8.917, 1.181, 26.025], [-22.923, 0.446, 26.025], [-19.103, -0.289, 26.025], [-15.283, -1.024, 26.025], [-16.981, 0.446, 29.228], [-13.161, -0.289, 29.228], [-18.254, 4.122, 29.228], [-14.434, 3.386, 29.228], [-19.527, -2.495, 29.228], [-24.62, 1.916, 29.228], [-20.801, 1.181, 29.228]]}, "work_of_adhesion_is_capped": "The calculated work to part is larger than the metal's own work of cohesion, so the work of adhesion is the latter. The work to part is the interface's, and a margin of under about 0.1 J/m² doesn't settle which would break first.", "run_times": ["search of a film's placings with PET-MAD (124 atoms): 32 s on 16 vCPUs (Intel Xeon).", "r²SCAN+rVV10 relaxation of a slab, 5 runs (28 to 124 atoms): 51 to 705 s each on 16 vCPUs (Intel Xeon)."]}